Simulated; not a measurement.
{"formula": "Pd7Al2Sn", "space_group": "I4/mmm", "property": "Bader charges", "method": {"name": "r²SCAN, with Bader's analysis of the density", "program": "our DFT code", "known_error": "In our tests on over 100 crystals, our DFT code's and VASP's mean charges of an element differed by 0.01 e in the median, and by about 0.3 e at most, in perchlorates, where our DFT code's match a calculation with all the electrons."}, "notes": ["Sites are numbered by element in the order of the structure's list, and are given only where an element's atoms differ by 0.05 e or more.", "A Bader charge is not an oxidation state: in a salt it's usually smaller, and in an alloy it also counts how the atoms share the space.", "Our own script averages the atoms' charges, and gives any maximum of the density on a bond between two like atoms of a non-metal or metalloid to those atoms.", "Electrons between the atoms, as in an electride, count as an atom's unless the density has a maximum there.", "The values leave out spin–orbit coupling."], "values": {"mean_charges_e": {"Pd": -0.69, "Al": 1.98, "Sn": 0.85}, "charges_of_unlike_sites_e": {"Pd1": -0.29, "Pd2": -0.97, "Pd3": -0.64}, "mean_basin_volumes_Å3": {"Pd": 19.0, "Al": 5.6, "Sn": 15.8}}, "structure": {"cell": {"a": 4.059, "c": 19.473}, "sites": [["Pd", "2a", 0, 0, 0], ["Pd", "4d", 0, 0.5, 0.25], ["Pd", "8g", 0, 0.5, 0.1007], ["Al", "4e", 0, 0, 0.175], ["Sn", "2b", 0, 0, 0.5]], "relaxed_in": "r²SCAN", "starting_structure": "a calculated one from the Alexandria database"}, "ground_state": {"method": "r²SCAN", "program": "our DFT code", "energy_above_hull_meV_per_atom": 92, "magnetic_order": "none"}, "run_times": {"this_property": ["Our DFT code, r²SCAN single point with Bader charges (10 atoms, 576 k-points): 18 s on 4 vCPUs (AMD EPYC)."]}}